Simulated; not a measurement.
{"formula": "PtCrO2", "space_group": "R-3m", "property": "plasma frequency and Fermi velocity", "method": {"name": "r²SCAN+U (U = 1 eV on Cr)", "program": "The DFT code and BoltzTraP2 26.3.1", "known_error": "In our tests on 28 metals, its plasma frequencies missed the measured ones by 13% in the median and were mostly too high, most of all in the magnets Fe and FeSn, at 1.7 and 2.6 times the measured."}, "notes": ["BoltzTraP2 interpolated the bands from 13717 irreducible k-points. The sums over the Fermi surface are at 300 K, without spin–orbit coupling. The plasma frequency is Drude's, unscreened. All electrons are taken to have one mean free path λ, which isn't calculated. Correlations that make electrons heavier are left out.", "These figures depend on the U, and this method can leave a real Mott insulator metallic.", "These are the figures of the magnetic order that is given, and can change much with that order.", "The remaining notes are on the crystal's structure and ground state.", "A non-collinear magnetic order, of which none was calculated, may be lower.", "r²SCAN+U can choose the wrong magnetic order, or give one to a crystal that really has none."], "caution": "The crystal's structure or ground state is in some doubt; see the notes after the results.", "structure": {"cell": {"a": 2.911, "c": 18.249}, "sites": [["Pt", "3a", 0, 0, 0], ["Cr", "3b", 0, 0, 0.5], ["O", "6c", 0, 0, 0.1103]], "relaxed_in": "r²SCAN+U (U = 1 eV on Cr)", "starting_structure": "a calculated one from the Materials Project"}, "values": {"plasma_frequency_eV": 4.46, "rms_fermi_velocity_1e5_m_per_s": 9.71, "resistivity_times_mean_free_path_1e-16_ohm_m2": 24.5, "lowest_plasma_frequency_eV": 0.46, "highest_plasma_frequency_eV": 5.45, "resistivity_times_mean_free_path_along_best_axis_1e-16_ohm_m2": 16.4, "resistivity_times_mean_free_path_along_worst_axis_1e-16_ohm_m2": null}, "ground_state": {"method": "r²SCAN+U", "program": "dft", "energy_above_hull_meV_per_atom": 0, "magnetic_order": "antiferromagnetic"}, "notes_on_the_results": {"notes": ["The plasma frequency is 5.45 eV in the ab plane and 0.46 along c, with a root mean square of 4.46. On their own k-mesh, these sums have 0.090 states per eV and atom at the Fermi level.", "The resistivity times λ is 16.4 × 10⁻¹⁶ Ω m² in the ab plane and 1800 along c, with a harmonic mean of 24.5. A product of over 999 isn't given as a value, since it is only rough, and the k-mesh's noise can make it far too low.", "The remaining notes are on the crystal's structure and ground state.", "In its magnetic order, a distortion strains the crystal by up to 0.4% and shifts atoms by up to 0.02 Å, which is averaged out in the structure that is given.", "The crystal comes out as a metal with its U, which suits insulators: a U favours moments, and an order of charges or orbitals that would open a gap can be missed."]}, "run_times": {"this_property": ["r²SCAN+U single point with band energies, 46 runs (16 atoms, 1,568 k-points, spin-polarised): from 76 s (bands at 432 k-points) to 3.4 min (bands at 624 k-points) on 16 vCPUs, summing to 92 min.", "BoltzTraP2, band interpolation and Boltzmann transport, 4 runs (16 atoms, 8 bands): from 8 s (126 irreducible k-points) to 40 s (2,416 irreducible k-points) on 4 vCPUs (AMD EPYC), summing to 67 s.", "BoltzTraP2, band interpolation and Boltzmann transport, 2 runs (16 atoms, 8 bands): 1.7 min (6,532 irreducible k-points) and 8.9 min (13,717 irreducible k-points) on 32 vCPUs (Intel Xeon).", "Together these used 30 vCPU-hours."]}}